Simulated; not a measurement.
{"material": "amorphous Sb₁₃Ge₉S₅₅.₄Te₂₂.₆", "family": "chalcogenide glasses", "design": {"Ge": 9, "As": 0, "Sb": 13, "Si": 0, "Ga": 0, "chalcogens": {"S": 71, "Te": 29}}, "nominal_atomic_percent": {"Sb": 13, "Ge": 9, "S": 55.38, "Te": 22.62}, "method": "Two learned potentials were used, both NEPs fitted to r²SCAN-D3. The second is the first, fitted further with 1,739 structures of Sb with S, Se or Te. The first cooled 16 melts of about 400 atoms from 1400 K at 0.5 K/ps in LAMMPS. The second cooled 16 melts of about 400 atoms from 1400 K at 0.5 K/ps in LAMMPS. The melts were cooled under 0.1 GPa, which was then released. The density and the number density are the first potential's, at 300 K, over the 16 of its glasses that stayed amorphous. The neighbours are the second's, at 300 K, over the 16 of its own that stayed amorphous, and its density is given apart, as that hasn't been compared with measurements. The mean coordination counts an atom's neighbours, which lie within 1.18 times the sum of the covalent radii. The neighbours are counted in the same way. The rest are means over small cells of about 78 atoms, which the second potential quenched faster, at its own density. r²SCAN-D3 in the DFT code relaxed the atoms without spin, with the volume held, and HSE06 was run on the result. A gap lies between a cell's highest filled and lowest empty levels at Γ. The gap without tail states leaves about four orbitals per hundred atoms out of each band. The formation energy is from the elements' crystals, with no correction. The quench is many orders of magnitude faster than any real melt's, and the glass has no hydrogen or pores, so a deposited film may be denser or lighter. This composition may crystallise or unmix when it is really melted. The potentials' structures are approximate, which can leave the gaps a little too narrow, and the second's haven't been compared with measurements.", "check_against_measurements": {"summary": "This method's density was compared with 44 bulk chalcogenide glasses. It was 5% low on average and 12% low at worst, and a change between any two was off by 4.4% (root mean square). Between like glasses of one series it did no better than keeping the volume of an atom constant. The error follows the composition, for a reason that is unchecked. Ge–As–Se glasses with at most 25% Ge and at least 60% Se were 6 to 10% too light and GeS₂ 12%, while selenides with 33 to 40% Ge were within 2%, glasses with Ga within about 3%, and tellurides 0 to 5% too light. The number density is the same quantity over the known mean mass, so it has the same errors. No deposited film was compared, and nor was any gap, formation energy or coordination number.", "properties": {"density": {"bar": "met", "least_change_taken_as_resolved": "13%"}, "number density": {"bar": "met", "least_change_taken_as_resolved": "13%"}}}, "density_g_per_cm3": {"mean": 3.881, "standard_error": 0.007}, "atoms_per_nm3": {"mean": 33.875, "standard_error": 0.056}, "mean_coordination": {"mean": 2.34, "standard_error": 0.002}, "formation_energy_ev_per_atom": {"mean": -0.094, "standard_error": 0.004}, "r2scan_gap_ev": null, "r2scan_gap_without_tail_states_ev": {"mean": 1.612, "standard_error": 0.029}, "hse06_gap_ev": null, "hse06_gap_without_tail_states_ev": {"mean": 2.117, "standard_error": 0.033}, "each_glass_density_g_per_cm3": [3.866, 3.836, 3.855, 3.865, 3.868, 3.892, 3.922, 3.872, 3.906, 3.897, 3.894, 3.844, 3.929, 3.879, 3.9, 3.864], "neighbours": {"Ge": {"S": {"number": 3.965, "distance_angstrom": 2.241}, "Te": {"number": 0.035, "distance_angstrom": 2.622}}, "Sb": {"S": {"number": 2.993, "distance_angstrom": 2.505}, "Te": {"number": 0.085, "distance_angstrom": 2.941}}, "S": {"Ge": {"number": 0.645, "distance_angstrom": 2.241}, "Sb": {"number": 0.703, "distance_angstrom": 2.505}, "S": {"number": 0.298, "distance_angstrom": 2.055}, "Te": {"number": 0.341, "distance_angstrom": 2.474}}, "Te": {"Ge": {"number": 0.014, "distance_angstrom": 2.622}, "Sb": {"number": 0.049, "distance_angstrom": 2.941}, "S": {"number": 0.836, "distance_angstrom": 2.474}, "Te": {"number": 1.22, "distance_angstrom": 2.821}}}, "small_cells": {"asked": 6, "relaxed": 6, "with_hse06": 6, "whose_relaxation_ended_early": 0, "with_crystalline_order": 0}, "second_potentials_density_g_per_cm3": {"mean": 3.813, "standard_error": 0.007}, "notes_on_the_results": {"why_null": "Values of r2scan_gap_ev and hse06_gap_ev that aren't known to be sound are left out."}, "run_times": ["the first learned potential's quench at 0.5 K/ps in LAMMPS, 4 melts to a run, 4 runs (399 to 401 atoms): 4,825 to 6,165 s each on 4 vCPUs (AMD EPYC, Intel Xeon).", "the second learned potential's quench at 0.5 K/ps in LAMMPS, 16 melts to a run: 5,559 s on 16 vCPUs (AMD EPYC).", "the second learned potential's quench of small cells in LAMMPS, 6 cells to a run: 138 s on 8 vCPUs (AMD EPYC).", "r²SCAN-D3 relaxation of the atoms in the DFT code, 6 cells to a run: 612 s on 16 vCPUs (Intel Xeon).", "HSE06 single point, 6 cells to a run: 339 s on 16 vCPUs (Intel Xeon).", "r²SCAN-D3 single point, 6 cells to a run: 95 s on 16 vCPUs (Intel Xeon)."]}